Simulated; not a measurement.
{"conductor": "TiC (rock salt)", "boundary": "Σ9 (114)[1-10] symmetric tilt boundary", "disorientation_deg": 38.9, "series": ["The resistance of grain boundaries in TiC (rock salt): symmetric tilt about [1-10]", "The resistance of grain boundaries in TiC (rock salt): the misorientation of the (114) twin, on other planes through [1-10]", "The resistance of the Σ9 (114)[1-10] symmetric tilt boundary in cubic conductors"], "method": "Landauer transmission at zero bias between two semi-infinite perfect crystals, from plane-wave PAW DFT in our DFT code, in r²SCAN, PBEsol and LAK (the meta-GGA of Lebeda, Aschebrock and Kümmel), all on one structure. The junction's potential comes from a slab of 268 atoms, with about 25 Å or more of each crystal, k-points that span 57 Å or more, Fermi–Dirac occupations at 300 K and no search for lower electronic states. Each crystal's potential comes from a bulk run of its own. The plane waves fade out smoothly around 390 eV in r²SCAN, 390 eV in PBEsol and 570 eV in LAK. The conductance per area, G, is averaged over the electrons' energies at 300 K, with the atoms at rest, and is summed over 890 inequivalent k-points in r²SCAN, which the program refined. With G₁ and G₂ the perfect crystals' ballistic conductances, the specific resistance is 1/G − (1/G₁ + 1/G₂)/2, a formula that takes the arriving electrons' directions to be randomised. 1 fΩ m² is 10⁻¹⁵ Ω m². In r²SCAN, PBEsol and LAK we left out the program's second self-consistent run, at 300 K and on refined k-points.", "structure_found_by": "The clean boundary is flat, ordered and at 0 K. 1,460 trials on interatomic potentials, ranked by the learned potential PET-MAD, proposed its forms, at the crystal's own composition. r²SCAN relaxed the best in a periodic bicrystal, whose boundaries are about 13 Å apart, and this is the lowest that ended soundly, or the simplest that ties with it. It was then set between two perfect crystals at r²SCAN's lattice, which were held at the offset of that bicrystal's grains, and r²SCAN relaxed the 19 Å between them again, in a slab with about 7 Å or more of each.", "tests": "On 15 ordered grain boundaries in 11 conductors, 25 Å of each crystal in the slab changed the resistance by at most 0.5%. Relaxing a region about 10 Å thicker around each of those boundaries changed its resistance by at most 2%. As a second code, SIESTA with TBtrans repeated 200 of our smaller ordered boundaries in PBEsol, on the same structures and by the same formula. Of those, 95 had a guest, and 183 were drawn at random. It gave no result on 2 more. Our DFT code's whole resistance differed from SIESTA's by a median 1.3%, and by at most 20%.", "lab_check": "We found no usable measurement of the resistance of a boundary or fault in such a compound. On elemental metals' clean boundaries this method missed its lab check, as in earlier studies, since real polycrystals resisted up to several times as much.", "results": {"r²SCAN": {"specific_resistance_fOhm_m2": 7.54, "conductance_per_fOhm_m2": 0.09355, "perfect_crystal's_ballistic_conductance_per_fOhm_m2": 0.317, "percent_of_channels_reflected": 70.5, "program's_estimate_of_the_k_sum's_error_in_the_conductance_percent": 0.8}, "PBEsol": {"specific_resistance_fOhm_m2": 8.87, "conductance_per_fOhm_m2": 0.08308, "perfect_crystal's_ballistic_conductance_per_fOhm_m2": 0.315, "percent_of_channels_reflected": 73.7, "program's_estimate_of_the_k_sum's_error_in_the_conductance_percent": 0.8}, "LAK": {"specific_resistance_fOhm_m2": 6.97, "conductance_per_fOhm_m2": 0.09921, "perfect_crystal's_ballistic_conductance_per_fOhm_m2": 0.322, "percent_of_channels_reflected": 69.2, "program's_estimate_of_the_k_sum's_error_in_the_conductance_percent": 0.7}}, "range_across_methods_as_percent_of_their_mean": 24.3, "resistivity_that_one_such_boundary_across_a_line_every_10_nm_would_add_uOhm_cm": {"r²SCAN": 75.4, "PBEsol": 88.7, "LAK": 69.7}, "copper_calculated_likewise": {"boundary": "Σ5 (210)[001] symmetric tilt boundary", "specific_resistance_fOhm_m2": {"r²SCAN": 0.142, "PBEsol": 0.14, "LAK": 0.146}, "this_boundary's_over_that": {"r²SCAN": 53, "PBEsol": 63, "LAK": 48}}, "the_boundary": {"about": "In r²SCAN, for the clean boundary in the periodic bicrystal. A bond joins unlike atoms within 2.7 Å. An atom is disturbed if its neighbours lie, as a root mean square, over a tenth of the shortest bond from their places in either grain.", "lattice_constants_A": [4.328, 4.328, 4.328], "energy_J_m2": 1.845, "excess_volume_A3_per_A2": 0.28, "repeat's_area_A2": 39.7, "the_boundary's_plane_is": "a glide plane", "disturbed_atoms_per_nm2": 55.4, "net_bonds_missing_per_nm2": 20.1, "shortest_distances_A": {"bicrystal": {"C–C": 1.4, "C–Ti": 2.02, "Ti–Ti": 2.85}, "bulk": {"C–C": 3.06, "C–Ti": 2.16, "Ti–Ti": 3.06}}}, "its_electrons": {"method": "r²SCAN", "percent_reflected_at_0.15_eV_below_the_Fermi_level_at_it_and_0.15_eV_above": [82, 67, 75], "least_and_most_Bader_charge_e": {"between_the_crystals": {"C": [-1.91, -1.16], "Ti": [1.58, 1.79]}, "in_the_lower_crystal": {"C": -1.79, "Ti": 1.79}}}, "structure": {"repeat_in_the_plane_A": [[3.0601, 0.0, 0.0], [0.0, 12.9827, 0.0]], "lower_crystal": {"fills_the_heights_below_A": 3.203, "vectors_A": [[-3.0601, 0.0, 0.0], [0.0, -12.9827, 0.0], [1.53, -5.0488, 0.51]], "atoms_A": [["Ti", 2.295, 5.77, 6.008], ["C", 2.295, 7.934, 9.068]]}, "atoms_between_A": [["C", 0.765, 11.535, 3.449], ["Ti", 0.765, 5.052, 3.462], ["C", 2.295, 6.493, 3.975], ["Ti", 2.295, -0.007, 3.952], ["C", 0.765, 1.443, 4.463], ["Ti", 0.765, 7.927, 4.488], ["C", 2.295, 9.363, 4.994], ["Ti", 2.295, 2.895, 4.97], ["C", 0.765, 4.335, 5.5], ["Ti", 0.765, 10.801, 5.479], ["C", 2.295, 12.253, 5.983], ["Ti", 2.295, 5.782, 6.027], ["Ti", 0.765, 0.714, 6.459], ["C", 0.765, 7.199, 6.562], ["C", 2.295, 2.164, 7.0], ["Ti", 2.295, 8.642, 7.044], ["Ti", 0.765, 3.624, 7.501], ["C", 0.765, 10.086, 7.529], ["Ti", 2.295, 11.529, 7.985], ["C", 2.295, 5.053, 8.086], ["C", 0.765, -0.004, 8.523], ["Ti", 0.765, 6.48, 8.616], ["Ti", 2.295, 1.45, 8.937], ["C", 2.295, 7.917, 9.159], ["C", 0.765, 2.878, 9.526], ["Ti", 0.765, 9.39, 9.55], ["Ti", 2.295, 4.294, 10.036], ["C", 2.295, 10.879, 10.071], ["Ti", 0.765, 12.297, 10.46], ["C", 0.765, 5.707, 10.803], ["C", 2.295, 0.696, 11.128], ["Ti", 2.295, 7.327, 11.188], ["Ti", 0.765, 2.007, 11.401], ["C", 0.765, 8.758, 11.594], ["C", 0.765, 4.733, 11.812], ["Ti", 2.295, 10.211, 11.983], ["Ti", 2.295, 3.72, 13.067], ["C", 0.765, 11.224, 13.238], ["C", 0.765, 2.266, 13.456], ["Ti", 0.765, 8.498, 13.65], ["Ti", 2.295, 0.836, 13.863], ["C", 2.295, 7.187, 13.923], ["C", 0.765, 12.199, 14.248], ["Ti", 0.765, 5.806, 14.591], ["C", 2.295, 4.388, 14.979], ["Ti", 2.295, 10.785, 15.014], ["Ti", 0.765, 2.899, 15.5], ["C", 0.765, 9.369, 15.525], ["C", 2.295, 1.425, 15.892], ["Ti", 2.295, 7.942, 16.114], ["Ti", 0.765, -0.012, 16.435], ["C", 0.765, 6.487, 16.528], ["C", 2.295, 11.544, 16.965], ["Ti", 2.295, 5.038, 17.066], ["C", 0.765, 3.595, 17.521], ["Ti", 0.765, 10.115, 17.55], ["Ti", 2.295, 2.15, 18.007], ["C", 2.295, 8.655, 18.05], ["C", 0.765, 0.707, 18.489], ["Ti", 0.765, 7.205, 18.592], ["C", 2.295, 5.762, 19.068], ["Ti", 2.295, 12.273, 19.023], ["C", 0.765, 10.827, 19.551], ["Ti", 0.765, 4.309, 19.572], ["C", 2.295, 2.871, 20.057], ["Ti", 2.295, 9.386, 20.081], ["C", 0.765, 7.934, 20.588], ["Ti", 0.765, 1.436, 20.562], ["C", 2.295, 0.002, 21.076], ["Ti", 2.295, 6.485, 21.099], ["C", 0.765, 5.044, 21.602], ["Ti", 0.765, 11.544, 21.589]], "upper_crystal": {"fills_the_heights_above_A": 21.848, "vectors_A": [[3.0601, 0.0, 0.0], [0.0, 12.9827, 0.0], [-1.53, 5.0488, 0.51]], "atoms_A": [["Ti", 0.765, 7.213, 18.533], ["C", 0.765, 5.049, 21.593]]}}, "run_times": ["r²SCAN relaxation between two leads, in our DFT code (128 atoms): 13 s on one H100.", "r²SCAN transmission in our DFT code (268 atoms): 273 s on one H100.", "PBEsol transmission in our DFT code (268 atoms): 159 s on one H100.", "LAK transmission in our DFT code (268 atoms): 240 s on one H100."]}